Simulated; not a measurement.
{"material": "amorphous Si₆₅Ba₂₆Al₉ oxynitride with 65% N", "family": "silicate glasses and oxynitrides", "design": {"base": "Si", "second": "Al", "second_percent": 9, "third": "Ba", "third_percent": 26, "fourth": null, "fourth_percent": 0, "nitrogen": 65}, "nominal_atomic_percent": {"Al": 3.95, "Ba": 11.41, "N": 36.48, "O": 19.64, "Si": 28.52}, "method": "One cell of this glass, which learned potentials quenched from the melt and DFT then relaxed. One cell's values scatter about the glass's. Springs kept the hot anions from pairing. So fast a quench leaves more disorder than a real glass has, and the composition may really crystallise or unmix. VASP then calculated the cells in r²SCAN+rVV10 at one k-point, without spin. A cell counts as relaxed if no force is over 0.15 eV/Å. A learned potential proposes how the ions follow a strain or a field, and directions in which it slides are pinned. That can leave one cell's modulus a fifth too high. The moduli are Voigt's averages, an upper bound. Neighbours are counted within 1.32 times the cation's usual distance to its three nearest anions, and their means are over the cations. The mean bond length averages each kind of bond's median. The formation energy is from the elements' crystals and molecules, whose runs had their own cutoff and k-meshes, with no correction. The electrons' responses are plain r²SCAN's. The spectrum is of independent electrons on a finer mesh, with the empty bands raised by HSE06's shift. Tauc's line is fitted where α is 30,000 to 200,000 per cm, and no gap is given where it ends well below the cells' lowest transitions. The index is at 633 nm, from ε∞ in a finite field, with that spectrum's dispersion.", "check_against_measurements": {"summary": "Against measurements on dense films and bulk glasses of oxides and oxynitrides, this method's mean error, and its root-mean-square error in a change, were: density 1% low and 5% (45 cases); Young's modulus 18% low and 21% (29 cases); index 1% high and 3% (34 cases); dielectric constant κ 3% low and 37% (76 cases); Tauc gap 13% low and 23% (31 cases, and 1 with no value). Over amorphous materials of all sorts, they were 1% high and 2% for 50 bond lengths, and 1% high and 13% for 53 coordination numbers. No formation energy or thermal conductivity was compared.", "properties": {"density": {"bar": "met", "least_change_taken_as_resolved": "12%"}, "Young's modulus": {"bar": "missed, with an error in a change of 21% (23% among films), against a bar of 11% and 64% for predicting no change", "least_change_taken_as_resolved": "26%"}, "refractive index": {"bar": "missed, with an error in a change of 4.1% among films, against a bar of 3.5% and 19% for predicting no change", "least_change_taken_as_resolved": "7%"}, "dielectric constant κ": {"bar": "missed, with an error in a change of 37% (45% among films), against a bar of 15% and 90% for predicting no change", "least_change_taken_as_resolved": "57%"}, "Tauc gap": {"bar": "missed, with an error in a change of 23%, against a bar of 9% and 39% for predicting no change", "least_change_taken_as_resolved": "26%"}, "mean bond length": {"bar": "missed, with an error in a change of 2.7% among films, against a bar of 2% and 22% for predicting no change", "least_change_taken_as_resolved": "4%"}, "mean coordination number": {"bar": "missed, with an error in a change of 13% (15% among films), against a bar of 10% and 69% for predicting no change", "least_change_taken_as_resolved": "17%"}}}, "atoms_in_the_cell": {"Al": 4, "Ba": 11, "N": 36, "O": 19, "Si": 28}, "density_g_per_cm3": 3.846, "youngs_modulus_gpa": 110.845, "mean_coordination": 4.884, "mean_bond_length_angstrom": 2.181, "formation_energy_ev_per_atom": -1.87, "static_dielectric_constant": 9.824, "refractive_index": 1.887, "tauc_gap_ev": 4.5, "bulk_modulus_gpa": 85.273, "shear_modulus_gpa": 43.186, "electronic_dielectric_constant": 3.462, "hse06_gap_between_levels_at_gamma_ev": 4.032, "failures": [], "structure_from_the_learned_potential": {"cubic_cell_side_angstrom": 11.159, "positions_angstrom": {"Al": [[0.361, 9.513, 1.377], [5.621, 10.604, 7.144], [7.813, 4.836, 7.267], [0.05, 7.193, 3.71]], "Ba": [[9.362, 3.891, 3.639], [3.884, 0.704, 2.403], [5.42, 8.476, 3.711], [8.257, 10.942, 1.184], [2.372, 0.305, 9.533], [1.854, 8.788, 6.369], [8.767, 9.717, 4.812], [1.199, 1.721, 5.547], [7.231, 7.204, 10.625], [9.383, 3.524, 10.98], [5.28, 4.681, 1.963]], "N": [[7.035, 6.195, 3.474], [8.862, 6.074, 1.394], [8.173, 8.367, 8.078], [6.959, 1.456, 5.619], [10.459, 1.929, 9.161], [2.296, 4.246, 9.96], [4.777, 3.198, 6.157], [7.24, 9.766, 10.29], [4.918, 5.804, 5.083], [4.081, 2.681, 0.458], [4.672, 5.813, 10.403], [2.722, 4.857, 1.159], [4.882, 10.118, 8.773], [9.656, 1.408, 6.805], [4.569, 8.726, 10.832], [0.373, 6.133, 2.168], [9.547, 4.629, 8.045], [2.584, 2.534, 7.745], [9.772, 10.209, 8.759], [10.964, 7.445, 8.583], [6.129, 9.115, 6.137], [1.036, 5.06, 7.664], [5.131, 2.24, 8.872], [10.878, 5.768, 10.436], [3.778, 5.147, 7.76], [2.089, 7.081, 10.957], [7.326, 4.255, 5.542], [2.261, 9.697, 1.171], [10.753, 8.175, 0.324], [6.539, 4.875, 8.614], [3.06, 7.484, 2.162], [7.841, 2.721, 7.99], [5.466, 7.402, 8.319], [7.33, 11.103, 7.767], [5.364, 0.396, 0.101], [0.593, 8.862, 3.155]], "O": [[4.31, 0.613, 6.731], [10.419, 8.873, 6.39], [9.487, 7.148, 3.908], [11.141, 4.02, 5.327], [1.369, 1.298, 2.981], [6.236, 11.036, 3.341], [1.448, 2.162, 0.49], [10.371, 2.478, 1.763], [10.996, 0.014, 1.141], [3.137, 9.662, 3.955], [7.313, 6.551, 6.4], [6.703, 2.854, 10.639], [8.474, 1.245, 3.368], [2.518, 4.552, 5.475], [7.894, 8.542, 2.348], [0.847, 6.563, 5.172], [6.063, 2.597, 3.671], [2.778, 8.416, 8.659], [0.803, 0.012, 7.589]], "Si": [[5.062, 5.753, 8.744], [6.704, 7.941, 7.177], [2.25, 8.974, 2.827], [9.905, 8.659, 7.888], [6.533, 3.215, 8.986], [10.518, 0.51, 8.143], [2.411, 4.134, 8.266], [5.59, 10.189, 10.339], [4.179, 2.113, 7.385], [8.033, 9.989, 8.827], [3.157, 8.372, 0.549], [7.926, 1.282, 7.001], [4.324, 8.536, 9.017], [6.988, 1.16, 3.915], [8.313, 7.008, 2.751], [0.425, 7.39, 10.209], [0.451, 1.472, 1.685], [4.044, 4.792, 6.075], [2.57, 3.334, 0.254], [3.07, 5.584, 10.675], [6.225, 2.983, 5.341], [10.396, 6.495, 0.885], [9.621, 2.834, 7.989], [5.213, 1.94, 10.637], [10.848, 5.628, 8.607], [6.587, 5.743, 5.018], [1.017, 5.095, 5.89], [1.942, 6.268, 1.617]]}}, "structure_relaxed_by_dft": {"cubic_cell_side_angstrom": 11.153, "positions_angstrom": {"Al": [[0.351, 9.523, 1.369], [5.6, 10.579, 7.143], [7.82, 4.842, 7.26], [0.038, 7.207, 3.716]], "Ba": [[9.355, 3.916, 3.643], [3.874, 0.738, 2.417], [5.392, 8.471, 3.727], [8.219, 10.927, 1.199], [2.349, 0.341, 9.558], [1.834, 8.807, 6.387], [8.739, 9.715, 4.804], [1.228, 1.72, 5.55], [7.235, 7.21, 10.623], [9.418, 3.508, 10.954], [5.314, 4.677, 1.92]], "N": [[7.029, 6.186, 3.471], [8.851, 6.052, 1.385], [8.173, 8.36, 8.073], [6.949, 1.448, 5.608], [10.525, 1.948, 9.103], [2.286, 4.251, 9.965], [4.755, 3.175, 6.124], [7.231, 9.772, 10.28], [4.918, 5.79, 5.08], [4.081, 2.693, 0.451], [4.68, 5.797, 10.406], [2.728, 4.86, 1.176], [4.853, 10.103, 8.772], [9.648, 1.387, 6.775], [4.572, 8.714, 10.842], [0.366, 6.137, 2.177], [9.555, 4.625, 8.014], [2.595, 2.529, 7.76], [9.777, 10.21, 8.739], [10.968, 7.447, 8.571], [6.113, 9.095, 6.139], [1.052, 5.067, 7.656], [5.149, 2.23, 8.862], [10.879, 5.768, 10.422], [3.795, 5.129, 7.76], [2.09, 7.073, 10.973], [7.317, 4.248, 5.547], [2.254, 9.711, 1.166], [10.75, 8.172, 0.314], [6.558, 4.868, 8.622], [3.049, 7.499, 2.184], [7.851, 2.698, 7.989], [5.467, 7.39, 8.33], [7.318, 11.073, 7.75], [5.33, 0.39, 0.1], [0.574, 8.881, 3.155]], "O": [[4.302, 0.6, 6.73], [10.402, 8.872, 6.363], [9.468, 7.164, 3.888], [11.135, 3.997, 5.337], [1.352, 1.294, 3.001], [6.232, 11.035, 3.318], [1.449, 2.162, 0.515], [10.362, 2.508, 1.778], [10.972, 0.034, 1.144], [3.125, 9.699, 3.951], [7.305, 6.542, 6.398], [6.708, 2.846, 10.648], [8.49, 1.228, 3.378], [2.514, 4.547, 5.473], [7.85, 8.521, 2.304], [0.824, 6.559, 5.174], [6.082, 2.606, 3.646], [2.756, 8.365, 8.686], [0.821, 11.141, 7.562]], "Si": [[5.071, 5.739, 8.747], [6.699, 7.929, 7.182], [2.232, 8.993, 2.831], [9.907, 8.653, 7.872], [6.548, 3.207, 8.986], [10.53, 0.508, 8.108], [2.416, 4.133, 8.27], [5.575, 10.179, 10.333], [4.18, 2.103, 7.38], [8.038, 9.983, 8.823], [3.148, 8.374, 0.56], [7.919, 1.257, 6.991], [4.308, 8.518, 9.029], [6.99, 1.16, 3.907], [8.297, 6.998, 2.731], [0.437, 7.386, 10.199], [0.436, 1.483, 1.702], [4.042, 4.781, 6.071], [2.567, 3.345, 0.267], [3.073, 5.588, 10.678], [6.22, 2.977, 5.332], [10.392, 6.488, 0.885], [9.629, 2.831, 7.95], [5.208, 1.936, 10.632], [10.854, 5.628, 8.59], [6.587, 5.733, 5.016], [1.013, 5.091, 5.89], [1.943, 6.269, 1.642]]}}, "run_times": ["melt and quench on the learned potential PET-MAD-S 1.6 (with VASP's single points, to correct its pressure), 6 runs (98 to 105 atoms): 4,710 to 6,778 s each on 4 vCPUs (AMD EPYC).", "r²SCAN+rVV10 relaxation in VASP, 6 runs (98 to 105 atoms): 223 to 1,024 s each on 16 vCPUs (AMD EPYC, Intel Xeon).", "r²SCAN response to a field in VASP, 4 runs (98 to 100 atoms): 582 to 1,637 s each on 16 vCPUs (AMD EPYC, Intel Xeon).", "r²SCAN+rVV10 force constants in VASP, 4 runs (98 to 100 atoms): 335 to 1,420 s each on 16 vCPUs (AMD EPYC, Intel Xeon).", "r²SCAN+rVV10 elastic constants in VASP, 6 runs (98 to 105 atoms): 511 to 1,037 s each on 16 vCPUs (AMD EPYC, Intel Xeon).", "HSE06 levels in VASP, 4 runs (98 to 100 atoms): 147 to 226 s each on 16 vCPUs (AMD EPYC, Intel Xeon).", "r²SCAN optical spectrum in VASP, 4 runs (98 to 100 atoms): 392 to 552 s each on 16 vCPUs (AMD EPYC, Intel Xeon)."]}